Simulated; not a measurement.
{"formula": "AgC3N2H6S", "space_group": "P-1", "property": "point defect", "of": {"defect": "P on N's site", "site": ["N", "2i", 0.2424, 0.6766, 0.6912]}, "method": {"name": "HSE06 supercell at one k-point, with the atoms held where r²SCAN+rVV10 left them after a search in PBEsol, and corrected for its size", "program": "VASP 6.6.1, with our DFT code for the band gap and the permittivities, and pydefect 0.10.1 for the correction"}, "notes": ["Charges from +2 to −2 were calculated, in a supercell of 104 atoms whose images lie 9.8 Å apart. There, at one mean-value k-point, away from Γ, VASP relaxed 14 defect structures with PBEsol, and then, with r²SCAN+rVV10, the best at each charge that the defect held. A relaxation stops, often at its first step in the second functional, once it is predicted to gain under 4 meV more in the first or 8 meV in the second, and that gain is counted. One that runs out of steps may have up to 50 meV left. The size correction (after Kumagai and Oba) uses a static permittivity of 3.7 to 5.5 by axis. Of two sites it is on the one that is lowest at a charge of 0, by 0.54 eV in PBEsol. Its other charges were started only there, and on another site its levels may differ.", "An electron that might trap itself beside it wasn't sought. Only the nearest neighbours are listed, so longer bonds may be left out.", "The remaining notes are on the crystal's structure and ground state.", "r²SCAN+rVV10 puts Cu's and Ag's filled d levels too high, so such a compound's gap is typically 0.6 to 1.1 eV too narrow, and can close."], "caution": "Some of these results are doubtful; see the notes after them.", "structure": {"cell": {"a": 5.909, "b": 6.994, "c": 7.371, "alpha": 73.72, "beta": 70.31, "gamma": 81.85}, "sites": [["Ag", "2i", 0.0287, 0.1491, 0.1051], ["C", "2i", 0.3915, 0.7541, 0.1337], ["C", "2i", 0.4621, 0.0629, 0.4116], ["C", "2i", 0.4997, 0.7169, 0.6337], ["N", "2i", 0.2424, 0.6766, 0.6912], ["N", "2i", 0.3988, 0.2592, 0.9345], ["H", "2i", 0.1904, 0.7002, 0.5679], ["H", "2i", 0.2215, 0.5295, 0.7613], ["H", "2i", 0.2708, 0.0466, 0.4383], ["H", "2i", 0.3956, 0.3421, 0.4953], ["H", "2i", 0.4381, 0.9907, 0.7216], ["H", "2i", 0.4358, 0.3632, 0.242], ["S", "2i", 0.0977, 0.7668, 0.2354]], "relaxed_in": "r²SCAN+rVV10", "starting_structure": "a measured one from the Crystallography Open Database"}, "values": {"host_band_gap_eV": 4.41, "stable_charges": [0], "further_charges_may_be_stable": true, "transition_levels": []}, "ground_state": {"method": "r²SCAN+rVV10", "program": "our DFT code", "energy_above_hull_meV_per_atom": 168, "magnetic_order": "none"}, "notes_on_the_results": {"notes": ["VASP then ran HSE06 on three of the defect's structures and on the perfect cell, with the atoms held. Those are the states that were stable in r²SCAN or might become so, and the hybrid hasn't tested any other charge. The valence-band top is the perfect cell's highest level, moved by r²SCAN's step from its k-point to the true top, and the gap of 4.4 eV is HSE06's by our DFT code.", "The study in r²SCAN has these doubts. At a charge of −1, but for the move of the conduction-band bottom to HSE06's, electrons are bound hardly more deeply than in the perfect crystal, if at all, and may lie on the host. So that charge isn't counted. Whether a charge more negative than 0 is stable isn't known, since that turns on an energy that this method can't give. The hybrid ran only on its structures, so a level beside a charge of −1 isn't settled here either.", "The defect is neutral at every Fermi level, with no level found in the gap. No positive state was found to be stable in the gap. No negative state was found to be stable in the gap (though the crossing (0/−1) lies only 0.10 eV inside the conduction band).", "Counting from the valence-band top, the study from r²SCAN+rVV10's energies, in the same gap, has (0/−1) at 4.28 eV. Not all of that study's levels are settled.", "At a charge of 0, it has 2 H at 1.40 Å, where N had 2 H at 1.02 Å.", "HSE06 often makes so wide a gap too narrow, by a few tenths of an eV or, in the widest, by over 2 eV, so levels may lie further from one edge or both than is given, and one just inside the true gap may be missed.", "The remaining notes are on the crystal's structure and ground state.", "Its volume ends 6% smaller than in the measured structure from which it began. The calculation leaves out thermal and zero-point expansion."], "on_the_method": {"known_error": "This sort of defect wasn't checked systematically, but donors' levels deeper than 0.1 eV were 0.3 eV from measured ones on average, and anion vacancies' 0.5 eV."}}, "run_times": {"this_property": ["Our DFT code, r²SCAN single point (26 atoms, 36 k-points): 14 s on 4 vCPUs (AMD EPYC).", "Our DFT code, r²SCAN single point (26 atoms, 175 k-points): 17 s on 16 vCPUs (AMD EPYC).", "Our DFT code, r²SCAN single point with band energies, 2 runs (26 atoms, 36 k-points): 8 s (bands at 156 k-points) and 10 s (bands at 59 k-points) on 16 vCPUs (AMD EPYC).", "Our DFT code, HSE06 single point with band energies (26 atoms, 24 k-points, bands at 2 k-points): 87 s on 16 vCPUs (AMD EPYC).", "Our DFT code, r²SCAN single point with band energies (26 atoms, 75 k-points, bands at 4 k-points): 8 s on 16 vCPUs (AMD EPYC).", "Our DFT code, r²SCAN DFPT Γ-point phonons, permittivity and Born charges with their ground state (26 atoms, 36 k-points, further k-points of its own for the field's response): 53 s on 16 vCPUs (AMD EPYC).", "pydefect, finite-size charge corrections, 16 runs: 2 to 3 s each on 4 vCPUs, summing to 35 s.", "Its runs, timed or not, include those on the perfect crystal, and the semilocal search for the defect's structures."]}}